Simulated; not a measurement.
{"material": "amorphous SiO₂/largely crystalline HfO₂ with an oxide layer of Tl", "family": "dipole layers between amorphous silica and largely crystalline hafnia", "design": {"dopant": "Tl", "codopant": null, "share": 50}, "added_cations_1e14_per_cm2": {"Tl": 7.26}, "method": "Learned potentials made this structure. NEP89 quenched the two films, and PET-MAD relaxed them, and then, with every mass set to 25 u, melted the middle of the stack at 5000 K, held it at 3200 K for 4.5 ps, cooled it to 1400 K in 9 ps and then to 100 K, and relaxed it. r²SCAN at 500 eV (PAW, Γ point, dipole correction) then relaxed it for up to 12 steps, towards 0.12 eV/Å. Atoms tagged 0 stayed where the potentials put them, and those tagged 2 moved as one body. The undoped stacks' and crystalline oxides' values were calculated beforehand in the DFT code, with the same PAW files. A threshold shift is the vacuum step of a blank, which is the same stack with a layer of HfO₂, less this stack's.", "check_against_measurements": "This method missed its check: for six elements, differences between mean shifts were 0.32 V off, where 0.25 was allowed and predicting no change gives 0.44. That supports a large change's direction, and not its size. The other quantities are unchecked. No measured shift was compared for Tl.", "limits": "There is no silicon channel, gate metal or fixed charge, and the layer was put at the interface by hand. The potentials have no explicit long-range electrostatics. PET-MAD's energies favour large dipoles more than r²SCAN's do, so it probably exaggerates differences between layers. The slab's free faces can set its gap. The melt's height is fixed by an assumed volume for each oxide, which the added thickness mostly repeats.", "note": "This is one small glass. Its step scatters from glass to glass by 0.6 to 1.2 V, depending on the layer, so only the mean of many is a prediction. A state's shares are as the DFT code divides it among the atoms, and another division would give other shares.", "zero_of_the_shifts": "The blank only adds HfO₂ to HfO₂, which should shift nothing, yet its vacuum step lies 0.26 ± 0.05 V from that of the stack with no layer, for an unknown cause. So the zero of these shifts is unsure by about that much, and those from the blank were mostly more negative than the measured ones.", "threshold_shift_of_all_cells_V": {"mean": -1.111, "standard_error": 0.082, "cells": 122, "mean_from_the_stack_with_no_layer": -0.859}, "r2SCAN": {"vacuum_step_hafnia_less_silica_eV": 0.332, "slab_gap_eV": 2.904, "highest_filled_state_shares": {"O": 0.58, "Si": 0.0, "Hf": 0.03, "Tl": 0.38}, "lowest_empty_state_shares": {"O": 0.31, "Si": 0.01, "Hf": 0.06, "Tl": 0.63}, "threshold_shift_V": -1.283, "largest_force_left_eV_per_angstrom": 0.091, "dopants": {"Tl": {"effective_coordination_number": 2.92, "oxygen_bond_angstrom": 2.562, "share_of_its_oxygens_on_Si": 0.4, "share_of_its_oxygens_on_Hf": 0.6}}, "Si_O_Si_bridges": 47, "oxygens_on_one_Si": 2, "O_O_bonds": 0}, "structure_from_the_learned_potentials": {"cell_angstrom": [10.5, 10.5, 29.0], "elements": "O O O O Si O O Si O O O Si O O Si O O Si O O O O O O O O O O Si O Si O Si O O Si O Si O O O O Si O Si O O Si O O Si Si Si O O Si O O O O O Si Si O Si Si O Si Si Si O O O O O O O O O O Hf Hf Hf Hf Hf O Hf O O Hf Hf O O O O O O O O Hf O O O Hf Hf O Hf O O Hf Hf O Hf O O Hf O O O O O O Hf O O Hf Hf Hf O O Hf Hf Hf O Hf O O O O O O O O O O Tl O Tl O Tl Tl O Tl Tl Tl Tl", "tags": "010000101011000010001100101101100111011101101010101010001111111000110110212121212221211122121222221122121221111222212111122112112111222211111221111111111111", "positions_angstrom": [[1.927, 1.31, 7.586], [8.837, 7.972, 12.096], [3.949, 4.829, 5.814], [0.362, 1.265, 5.465], [1.901, 1.433, 5.953], [4.692, 8.739, 5.33], [6.917, 6.296, 12.188], [2.369, 4.428, 5.944], [1.161, 1.414, 12.048], [0.579, 6.617, 7.388], [1.066, 6.556, 11.61], [5.695, 5.291, 11.726], [9.398, 4.539, 7.166], [5.057, 4.369, 8.015], [8.849, 8.543, 6.01], [2.846, 0.21, 5.438], [1.152, 9.169, 11.907], [0.757, 1.27, 8.702], [10.086, 7.746, 5.289], [2.122, 8.178, 5.809], [9.44, 0.069, 11.852], [9.355, 5.286, 11.772], [7.41, 8.107, 5.377], [7.438, 3.297, 8.391], [5.59, 2.389, 9.874], [5.612, 6.641, 6.624], [5.13, 7.949, 9.5], [2.702, 7.928, 10.206], [5.364, 5.053, 6.584], [1.314, 3.999, 11.66], [4.563, 1.313, 10.459], [6.166, 9.104, 7.448], [8.04, 3.655, 6.914], [3.154, 2.132, 10.54], [0.185, 5.147, 9.507], [9.006, 8.096, 9.178], [9.86, 1.13, 7.898], [0.507, 0.073, 11.43], [6.953, 9.843, 12.273], [0.763, 2.581, 9.646], [2.357, 2.89, 5.391], [8.225, 9.332, 9.925], [8.331, 6.541, 11.465], [6.804, 4.389, 6.103], [1.665, 2.555, 11.0], [1.598, 4.3, 7.4], [4.916, 0.867, 11.978], [5.981, 8.136, 6.141], [5.097, 9.924, 14.244], [1.528, 5.65, 5.19], [5.363, 9.94, 12.692], [9.491, 1.085, 6.31], [6.065, 3.722, 9.121], [8.904, 10.156, 5.859], [3.611, 9.394, 7.636], [0.962, 7.053, 5.871], [5.435, 4.156, 12.796], [0.058, 8.086, 9.693], [8.319, 6.762, 9.839], [0.84, 0.094, 9.821], [6.322, 4.766, 10.31], [8.317, 9.432, 11.555], [4.19, 7.691, 10.795], [8.875, 8.168, 7.584], [4.966, 9.235, 8.527], [0.256, 5.11, 7.904], [4.38, 6.2, 11.386], [0.356, 5.202, 11.105], [3.306, 9.262, 6.037], [1.217, 7.954, 10.815], [4.784, 0.029, 9.507], [8.444, 2.309, 6.09], [2.574, 6.65, 23.748], [3.935, 5.6, 17.961], [2.57, 1.401, 23.751], [9.537, 8.081, 19.781], [6.072, 9.09, 23.807], [4.463, 0.464, 18.153], [4.319, 1.44, 21.797], [0.724, 5.571, 18.109], [9.573, 5.279, 22.277], [4.322, 2.694, 23.381], [0.823, 7.942, 23.378], [2.626, 9.593, 18.404], [7.821, 7.943, 23.378], [0.958, 0.46, 18.372], [2.388, 4.371, 18.199], [2.468, 0.049, 16.311], [7.821, 1.443, 21.796], [0.822, 2.692, 23.379], [4.381, 1.658, 19.757], [2.573, 9.091, 23.81], [8.163, 5.723, 17.991], [0.824, 4.164, 21.99], [0.818, 1.442, 21.795], [2.573, 3.842, 23.808], [9.571, 6.647, 23.749], [7.82, 6.693, 21.794], [8.199, 2.958, 17.945], [0.827, 7.03, 19.624], [6.07, 6.65, 23.748], [9.572, 3.838, 23.802], [0.849, 8.475, 18.055], [2.575, 0.029, 22.282], [7.786, 6.913, 19.635], [6.072, 1.401, 23.751], [6.072, 5.279, 22.278], [6.067, 8.098, 19.904], [9.546, 5.579, 20.18], [0.8, 1.803, 19.79], [7.786, 1.784, 19.62], [7.822, 9.416, 21.991], [6.072, 0.03, 22.281], [9.573, 9.087, 23.802], [6.073, 3.841, 23.805], [9.57, 9.675, 18.349], [4.32, 6.691, 21.792], [6.067, 5.634, 20.073], [2.518, 5.53, 20.123], [4.367, 8.422, 17.996], [5.983, 2.783, 19.488], [4.322, 4.164, 21.991], [4.322, 7.941, 23.379], [10.478, 2.427, 15.121], [7.764, 8.398, 17.948], [7.823, 2.694, 23.379], [6.066, 9.54, 18.558], [0.981, 1.451, 16.5], [4.322, 9.414, 21.992], [9.555, 2.903, 20.108], [9.546, 4.3, 18.596], [4.316, 6.806, 19.577], [9.574, 0.029, 22.279], [0.826, 9.415, 21.992], [2.573, 5.279, 22.278], [7.822, 4.166, 21.99], [6.061, 0.293, 20.198], [0.553, 2.958, 18.029], [9.573, 0.357, 20.063], [2.613, 8.056, 19.813], [9.882, 0.11, 16.518], [9.573, 1.397, 23.751], [0.821, 6.69, 21.794], [2.699, 2.819, 19.503], [7.69, 0.35, 18.21], [8.208, 1.557, 15.695], [2.541, 3.313, 16.462], [0.774, 4.503, 14.804], [2.658, 0.278, 20.158], [3.182, 8.552, 15.06], [6.17, 4.237, 17.492], [4.527, 8.739, 11.972], [7.298, 2.592, 12.544], [4.538, 1.46, 15.727], [4.133, 4.939, 14.972], [8.352, 7.122, 15.969]]}, "structure_after_r2SCAN": {"cell_angstrom": [10.5, 10.5, 29.0], "elements": "O O O O Si O O Si O O O Si O O Si O O Si O O O O O O O O O O Si O Si O Si O O Si O Si O O O O Si O Si O O Si O O Si Si Si O O Si O O O O O Si Si O Si Si O Si Si Si O O O O O O O O O O Hf Hf Hf Hf Hf O Hf O O Hf Hf O O O O O O O O Hf O O O Hf Hf O Hf O O Hf Hf O Hf O O Hf O O O O O O Hf O O Hf Hf Hf O O Hf Hf Hf O Hf O O O O O O O O O O Tl O Tl O Tl Tl O Tl Tl Tl Tl", "tags": "010000101011000010001100101101100111011101101010101010001111111000110110212121212221211122121222221122121221111222212111122112112111222211111221111111111111", "positions_angstrom": [[1.927, 1.31, 7.586], [8.862, 7.964, 12.057], [3.949, 4.829, 5.814], [0.362, 1.265, 5.465], [1.901, 1.433, 5.953], [4.692, 8.739, 5.33], [6.926, 6.299, 12.161], [2.369, 4.428, 5.944], [1.182, 1.402, 12.038], [0.579, 6.617, 7.388], [1.068, 6.552, 11.584], [5.704, 5.292, 11.7], [9.398, 4.539, 7.166], [5.057, 4.369, 8.015], [8.849, 8.543, 6.01], [2.846, 0.21, 5.438], [1.161, 9.164, 11.893], [0.757, 1.27, 8.702], [10.086, 7.746, 5.289], [2.122, 8.178, 5.809], [9.454, 0.059, 11.842], [9.36, 5.276, 11.751], [7.41, 8.107, 5.377], [7.438, 3.297, 8.391], [5.586, 2.407, 9.86], [5.612, 6.641, 6.624], [5.132, 7.953, 9.495], [2.714, 7.932, 10.2], [5.364, 5.053, 6.584], [1.33, 4.001, 11.643], [4.576, 1.322, 10.45], [6.166, 9.104, 7.448], [8.04, 3.655, 6.914], [3.158, 2.124, 10.52], [0.188, 5.136, 9.498], [9.02, 8.096, 9.179], [9.86, 1.13, 7.898], [0.518, 0.067, 11.423], [6.965, 9.826, 12.258], [0.769, 2.578, 9.643], [2.357, 2.89, 5.391], [8.236, 9.331, 9.911], [8.341, 6.533, 11.443], [6.804, 4.389, 6.103], [1.676, 2.552, 10.998], [1.598, 4.3, 7.4], [4.944, 0.878, 11.957], [5.981, 8.136, 6.141], [5.126, 9.997, 14.239], [1.528, 5.65, 5.19], [5.383, 9.96, 12.69], [9.491, 1.085, 6.31], [6.07, 3.734, 9.122], [8.904, 10.156, 5.859], [3.611, 9.394, 7.636], [0.962, 7.053, 5.871], [5.456, 4.125, 12.725], [0.079, 8.087, 9.668], [8.335, 6.753, 9.816], [0.84, 0.09, 9.809], [6.329, 4.813, 10.266], [8.328, 9.428, 11.543], [4.2, 7.706, 10.803], [8.875, 8.168, 7.584], [4.966, 9.235, 8.527], [0.256, 5.11, 7.904], [4.392, 6.215, 11.381], [0.363, 5.193, 11.097], [3.306, 9.262, 6.037], [1.227, 7.952, 10.803], [4.805, 0.043, 9.483], [8.444, 2.309, 6.09], [2.626, 7.194, 23.47], [4.011, 6.079, 17.684], [2.622, 1.944, 23.473], [9.583, 8.587, 19.516], [6.123, 9.634, 23.529], [4.486, 0.944, 17.882], [4.371, 1.984, 21.519], [0.781, 6.055, 17.834], [9.624, 5.823, 21.999], [4.374, 3.237, 23.103], [0.875, 8.486, 23.1], [2.672, 10.09, 18.184], [7.872, 8.487, 23.1], [0.994, 0.931, 18.112], [2.455, 4.875, 17.938], [2.472, 0.516, 16.015], [7.873, 1.987, 21.518], [0.874, 3.236, 23.101], [4.447, 2.168, 19.479], [2.624, 9.634, 23.532], [8.179, 6.169, 17.723], [0.875, 4.708, 21.712], [0.87, 1.985, 21.517], [2.624, 4.385, 23.53], [9.622, 7.191, 23.471], [7.871, 7.236, 21.516], [8.297, 3.404, 17.644], [0.877, 7.519, 19.352], [6.122, 7.193, 23.471], [9.624, 4.382, 23.524], [0.908, 8.955, 17.8], [2.626, 0.573, 22.004], [7.823, 7.4, 19.356], [6.123, 1.944, 23.473], [6.124, 5.823, 22.0], [6.11, 8.619, 19.633], [9.603, 6.095, 19.891], [0.852, 2.305, 19.512], [7.842, 2.28, 19.34], [7.873, 9.959, 21.713], [6.124, 0.573, 22.003], [9.624, 9.631, 23.524], [6.124, 4.385, 23.527], [9.623, 10.138, 18.115], [4.372, 7.234, 21.514], [6.116, 6.157, 19.794], [2.562, 6.048, 19.83], [4.402, 8.892, 17.731], [6.043, 3.287, 19.159], [4.373, 4.707, 21.713], [4.373, 8.485, 23.101], [10.512, 2.854, 14.83], [7.806, 8.861, 17.684], [7.874, 3.237, 23.101], [6.105, 10.03, 18.281], [0.975, 1.883, 16.225], [4.374, 9.957, 21.714], [9.614, 3.421, 19.834], [9.606, 4.792, 18.318], [4.373, 7.31, 19.297], [9.625, 0.572, 22.001], [0.878, 9.959, 21.714], [2.624, 5.822, 22.0], [7.873, 4.709, 21.712], [6.111, 0.814, 19.91], [0.612, 3.44, 17.732], [9.625, 0.874, 19.783], [2.663, 8.573, 19.566], [9.916, 0.545, 16.248], [9.624, 1.94, 23.473], [0.873, 7.234, 21.516], [2.764, 3.324, 19.216], [7.744, 0.824, 17.939], [8.208, 1.934, 15.512], [2.602, 3.871, 16.156], [0.694, 5.002, 14.745], [2.703, 0.808, 19.884], [3.091, 8.811, 15.046], [6.248, 4.647, 17.118], [4.535, 8.767, 11.963], [7.411, 2.649, 12.464], [4.477, 1.822, 15.36], [4.13, 5.37, 14.793], [8.179, 7.566, 15.684]]}, "run_times": ["melt and quench of 2 cells with the learned potential PET-MAD, 64 runs (156 atoms): 1,839 to 5,260 s each on 4 vCPUs (AMD EPYC, Intel Xeon).", "r²SCAN relaxation, 122 runs (156 atoms): 89 to 1,435 s each on 16 vCPUs (AMD EPYC, Intel Xeon).", "HSE06 single point, 4 runs (156 atoms): 441 to 870 s each on 16 vCPUs (AMD EPYC, Intel Xeon)."]}